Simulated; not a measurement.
{"formula": "CsAg2Sc3Se6", "space_group": "C2/m", "property": "orbital make-up of the electronic states", "method": {"name": "r²SCAN+rVV10, with Löwdin's projections of the states", "program": "our DFT code", "known_error": "In our tests on 61 crystals, our DFT code and VASP agreed within 0.05 eV on a centre and 1 point on a share nine times in ten, but another choice of orbitals often changes a share by 10 to 60% of itself, and typically moves a centre by 0.1 eV, or by 0.3 for an early metal's d and 0.7 for a metal's p."}, "notes": ["Our DFT code projects the states on free atoms' orbitals, made orthogonal by Löwdin's method, and our own script averages over energy, so counts and shares are approximate.", "A shell's centre is the mean energy of the middle 80% of its filled states, over all its element's atoms, and its marks are the means around their 10% and 90% points. Its count includes its share of the bonds, so a formally empty shell has one too.", "Energies are from the valence-band top, and states are counted down to −12 eV, or −17 for Cs 5p, Sc 3d and Se 4p. A shell may have gaps between its marks, so its centre is a mean and needn't be a level. Weight in a distant band can pull a mark far out, and the centre too.", "The shares of the highest filled and the lowest empty state are means over any states that are degenerate with them. Those within 0.3 eV can differ, since a flatter band nearby can outweigh that state.", "The rest of the states lies in shells that aren't named, such as most elements' outer s, or in no orbital, as between the atoms. Most metals' empty p shells aren't projected on, so their neighbours' counts and shares take in part of that weight.", "The empty d shell of Cs isn't projected on, so the other atoms' shares take in part of that weight.", "The d shell of Sc is wide enough to take in part of the neighbours' states, so its weight in the filled states can be too high.", "These states are calculated without spin–orbit coupling, which would split Cs 5p and Se 4p.", "The remaining notes are on the crystal's structure and ground state.", "r²SCAN+rVV10 puts Cu's and Ag's filled d levels too high, so such a compound's gap is typically 0.6 to 1.1 eV too narrow, and can close."], "values": {"filled_shells": {"Cs 5p": {"electrons_per_atom": 6.0, "centre_eV": -8.72, "lower_mark_eV": -9.2, "upper_mark_eV": -8.5}, "Ag 4d": {"electrons_per_atom": 9.8, "centre_eV": -3.95, "lower_mark_eV": -4.9, "upper_mark_eV": -2.1}, "Sc 3d": {"electrons_per_atom": 1.7, "centre_eV": null, "lower_mark_eV": null, "upper_mark_eV": -1.1}, "Se 4p": {"electrons_per_atom": 4.8, "centre_eV": -2.38, "lower_mark_eV": -4.4, "upper_mark_eV": -0.8}}, "shares_within_0.3_eV_of_the_valence_band_top_percent": {"Se 4p": 85, "Ag 4d": 8, "Sc 3d": 4, "the rest": 3}, "shares_within_0.3_eV_of_the_conduction_band_bottom_percent": {"Sc 3d": 78, "Se 4p": 9, "Ag 4d": 1, "the rest": 12}, "shares_of_the_highest_filled_state_percent": {"Se 4p": 94, "Ag 4d": 5, "the rest": 1}, "shares_of_the_lowest_empty_state_percent": {"Sc 3d": 76, "Se 4p": 7, "Ag 4d": 1, "the rest": 15}}, "structure": {"cell": {"a": 16.432, "b": 3.926, "c": 10.2, "beta": 110.6}, "sites": [["Cs", "2a", 0, 0, 0], ["Ag", "4i", 0.3033, 0, 0.0821], ["Sc", "2c", 0, 0, 0.5], ["Sc", "4i", 0.285, 0, 0.3627], ["Se", "4i", 0.1479, 0, 0.448], ["Se", "4i", 0.2973, 0, 0.8253], ["Se", "4i", 0.4378, 0, 0.3092]], "relaxed_in": "r²SCAN+rVV10", "starting_structure": "a calculated one, made by putting other elements into a structure from the Materials Project or the Crystallography Open Database and relaxing it with the learned potential PET-OMat"}, "ground_state": {"method": "r²SCAN+rVV10", "program": "our DFT code", "energy_above_hull_meV_per_atom": 21, "magnetic_order": "none"}, "notes_on_the_results": {"notes": ["Part of Sc 3d lies far down, among the s bands, which pull its lower mark down to −8.5 eV, and can pull its centre too, which comes out at −2.57 eV, so neither is given as a value.", "The highest energy at which Cs 5p holds most of the states is −8.27 eV, and the next band begins 2.90 eV above that."]}, "run_times": {"this_property": ["Our DFT code, r²SCAN+rVV10 single point with density of states (12 atoms, 147 k-points, 1,350-point k-mesh for the density of states): 87 s on 16 vCPUs (Intel Xeon)."]}}